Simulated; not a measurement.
{"formula": "ZrH2Cl6", "space_group": "C2/c", "property": "electric field gradients and quadrupole couplings", "method": {"name": "r²SCAN+rVV10", "program": "dft", "known_error": "In our tests on 74 crystals, 83 quadrupole couplings of various elements lay typically 10% from the measured ones, and within 25% four times in five, though small ones can be far off."}, "notes": ["The gradients are for atoms at rest. Vzz is the tensor's principal value of largest size. A coupling is the size of eQVzz/h, for the isotope's tabulated quadrupole moment Q (Stone, IAEA, INDC(NDS)-0833, 2021). A site's number counts its element's sites in the structure's order.", "Our tests had no ²H.", "The remaining notes are on the crystal's structure and ground state.", "The gap of a halide in r²SCAN+rVV10 is typically 25 to 35% too narrow, by our tests."], "values": {"sites": {"Zr": {"Vzz_1e21_V_per_m2": -3.04, "asymmetry": 0.05, "isotope": "91Zr", "quadrupole_coupling_size_MHz": 13.0, "highest_NQR_line_MHz": 3.88}, "H": {"Vzz_1e21_V_per_m2": 2.32, "asymmetry": 0.02, "isotope": "2H", "quadrupole_coupling_size_MHz": 0.16, "highest_NQR_line_MHz": 0.121}, "Cl1": {"Vzz_1e21_V_per_m2": -7.09, "asymmetry": 0.47, "Vzz_axis": "at 87° to its shortest bond (to Zr)", "isotope": "35Cl", "quadrupole_coupling_size_MHz": 14.0, "highest_NQR_line_MHz": 7.26}, "Cl2": {"Vzz_1e21_V_per_m2": 4.13, "asymmetry": 0.49, "Vzz_axis": "towards a neighbouring Zr", "isotope": "35Cl", "quadrupole_coupling_size_MHz": 8.16, "highest_NQR_line_MHz": 4.24}, "Cl3": {"Vzz_1e21_V_per_m2": 29.7, "asymmetry": 0.11, "Vzz_axis": "towards a neighbouring H", "isotope": "35Cl", "quadrupole_coupling_size_MHz": 58.7, "highest_NQR_line_MHz": 29.4}}}, "structure": {"cell": {"a": 12.425, "b": 11.044, "c": 6.143, "beta": 97.52}, "sites": [["Zr", "4e", 0, 0.113, 0.25], ["H", "8f", 0.1262, 0.4783, 0.463], ["Cl", "8f", 0.1125, 0.0711, 0.6087], ["Cl", "8f", 0.1227, 0.2471, 0.1234], ["Cl", "8f", 0.1299, 0.4108, 0.6367]], "relaxed_in": "r²SCAN+rVV10", "starting_structure": "a calculated one from the Alexandria database"}, "ground_state": {"method": "r²SCAN+rVV10", "program": "dft", "energy_above_hull_meV_per_atom": 8, "magnetic_order": "none"}, "notes_on_the_results": {"notes": ["By Löwdin's projections, Cl1's p orbital along the axis of Vzz holds 1.87 electrons, and the two across it 1.76 each on average; Cl2's p orbital along the axis of Vzz holds 1.71 electrons, and the two across it 1.81 each on average; Cl3's p orbital along the axis of Vzz holds 1.40 electrons, and the two across it 1.97 each on average. These counts move charge from anions to cations, so they compare only between sites with like neighbours, and to about 0.03 electron. In our tests such counts followed large changes of a gradient, but not always those of about 10%."]}, "run_times": {"this_property": ["r²SCAN+rVV10 single point with electric field gradients (18 atoms, 90 k-points): 12 s on 16 vCPUs (Intel Xeon).", "r²SCAN+rVV10 single point (18 atoms, 90 k-points): 18 s on 16 vCPUs (Intel Xeon).", "Together these used 8.0 vCPU-minutes."]}}